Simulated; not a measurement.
{"formula": "Nb5V", "space_group": "Cmmm", "property": "plasma frequency and Fermi velocity", "method": {"name": "r²SCAN", "program": "The DFT code and BoltzTraP2 26.3.1", "known_error": "In our tests on 28 metals, its plasma frequencies missed the measured ones by 13% in the median and were mostly too high, most of all in the magnets Fe and FeSn, at 1.7 and 2.6 times the measured."}, "notes": ["BoltzTraP2 interpolated the bands from 3306 irreducible k-points. The sums over the Fermi surface are at 300 K, without spin–orbit coupling. The plasma frequency is Drude's, unscreened. All electrons are taken to have one mean free path λ, which isn't calculated. Correlations that make electrons heavier are left out.", "These are the figures of the magnetic order that is given, and can change much with that order.", "The remaining notes are on the crystal's structure and ground state.", "r²SCAN can give a metal moments that are too large, or that the real one lacks, and can choose the wrong order."], "structure": {"cell": {"a": 4.593, "b": 13.947, "c": 3.273}, "sites": [["Nb", "2a", 0, 0, 0], ["Nb", "4i", 0, 0.3364, 0], ["Nb", "4j", 0, 0.1639, 0.5], ["V", "2c", 0.5, 0, 0.5]], "relaxed_in": "r²SCAN", "starting_structure": "a calculated one from the Alexandria database"}, "values": {"plasma_frequency_eV": 5.68, "rms_fermi_velocity_1e5_m_per_s": 4.33, "resistivity_times_mean_free_path_1e-16_ohm_m2": 7.04, "lowest_plasma_frequency_eV": 4.91, "highest_plasma_frequency_eV": 6.61, "resistivity_times_mean_free_path_along_best_axis_1e-16_ohm_m2": 5.14, "resistivity_times_mean_free_path_along_worst_axis_1e-16_ohm_m2": 9.34}, "ground_state": {"method": "r²SCAN", "program": "dft", "energy_above_hull_meV_per_atom": 34, "magnetic_order": "antiferromagnetic"}, "notes_on_the_results": {"notes": ["The plasma frequency is 6.61 eV along c, 5.37 along b and 4.91 along a, with a root mean square of 5.68. On their own k-mesh, these sums have 1.15 states per eV and atom at the Fermi level.", "The resistivity times λ is 5.14 × 10⁻¹⁶ Ω m² along c, 8.04 along b and 9.34 along a, with a harmonic mean of 7.04."]}, "run_times": {"this_property": ["r²SCAN single point with band energies, 16 runs (12 atoms, 480 k-points, spin-polarised): from 30 s (bands at 159 k-points) to 2.0 min (bands at 320 k-points) on 16 vCPUs, summing to 12 min.", "BoltzTraP2, band interpolation and Boltzmann transport, 4 runs (12 atoms, 28 bands): from 8 s (66 irreducible k-points) to 20 s (1,178 irreducible k-points) on 4 vCPUs (AMD EPYC), summing to 47 s.", "BoltzTraP2, band interpolation and Boltzmann transport (12 atoms, 28 bands, 3,306 irreducible k-points): 54 s on 32 vCPUs (AMD EPYC).", "Together these used 3.8 vCPU-hours."]}}